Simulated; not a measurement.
{"formula": "CaBrCl", "space_group": "P3m1", "property": "refractive index and optical absorption", "method": {"name": "r²SCAN+rVV10 by independent particles, moved to HSE06's gap, without excitons, local fields, phonons or spin–orbit coupling", "program": "dft", "known_error": "In our tests on 54 crystals with direct gaps over 1.2 eV, it missed the refractive index measured below the gap by 3% on average, while Abbe numbers were about a quarter too high, and absorption near the edge was often only half the measured."}, "notes": ["Local fields would lower the index and the absorption most for light polarised perpendicular to its layers. In our tests on four layered semiconductors, that index less the one within the layers was 0.2 to 0.6 too high, so a large birefringence may be half the real one, and a small one many times too small or of the wrong sign.", "The onsets rest on HSE06's gap, which is too narrow in such halides, and leave out excitons, which lower a real edge and so take back part of that error. In our tests on five, that gap lay from 1.5 eV under the measured edge of absorption to 0.3 above it.", "The remaining notes are on the crystal's structure and ground state.", "The gap of a halide in r²SCAN+rVV10 is typically 25 to 35% too narrow, by our tests."], "caution": "Some of these results are doubtful; see the notes after them.", "values": {"refractive_index_at_long_wavelengths": 1.73, "electronic_permittivity": 3.0, "refractive_index_at_589_nm": 1.76, "refractive_index_at_589_nm_by_polarisation": {"across c": 1.77, "along c": 1.73}, "birefringence_at_long_wavelengths": 0.037, "birefringence_at_589_nm": 0.04, "abbe_number": 38, "onset_of_direct_absorption_at_1_per_μm_eV": 6.47, "onset_above_band_gap_eV": 0.25, "onset_of_direct_absorption_at_10_per_μm_eV": 6.63, "direct_absorption_at_589_nm_per_μm": 0, "efficiency_of_an_ideal_solar_cell_0.5_μm_thick_by_direct_absorption_percent": 0.0}, "structure": {"cell": {"a": 4.149, "c": 5.992}, "sites": [["Ca", "1a", 0, 0, 0], ["Br", "1b", "1/3", "2/3", 0.2697], ["Cl", "1c", "2/3", "1/3", 0.7762]], "relaxed_in": "r²SCAN+rVV10", "starting_structure": "a calculated one from the Alexandria database"}, "ground_state": {"method": "r²SCAN+rVV10", "program": "dft", "energy_above_hull_meV_per_atom": 19, "magnetic_order": "none"}, "notes_on_the_results": {"notes": ["Every transition is moved up by 0.64 eV, which makes the least direct gap 6.31 eV, as in HSE06. The band gap in HSE06 is 6.22 eV, and without phonons nothing is absorbed between the two.", "The transition across r²SCAN+rVV10's least direct gap, at Γ, is allowed: its Kane energy 2|p|²/m is 2.21 eV, as a mean over polarisations (0.00 across c and 6.6 along c).", "Some polarisation reaches 1 per μm at 6.33 eV, and at 6.51 eV all of them do, a spread of 0.18 eV. By axis, it is first reached at 6.51 eV across c and 6.33 eV along c.", "Up to 13 eV, the mean ε₂, smoothed by 0.1 eV, has peaks of 5.4 at 9.2 eV and 2.5 at 11.9 eV.", "Spin–orbit coupling, which is left out, narrows the band gap by 0.09 eV, and may move the onsets by as much."]}, "run_times": {"this_property": ["HSE06 single point (3 atoms, 72 k-points): 5 s on 16 vCPUs (Intel Xeon).", "r²SCAN+rVV10 single point with independent-particle optics (3 atoms, 240 k-points, 35 bands, k·p interpolation between the k-points): 20 s on 4 vCPUs (Intel Xeon).", "r²SCAN+rVV10 single point with independent-particle optics (3 atoms, 240 k-points, 1 k-point for the optics, 16 empty bands): 12 s on 4 vCPUs (Intel Xeon).", "Together these used 3.5 vCPU-minutes."]}}